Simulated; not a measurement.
{"formula": "MgRuIrSb", "space_group": "F-43m", "property": "relaxed structure and formation energy", "method": {"name": "r²SCAN", "program": "our DFT code", "known_error": "On compounds other than oxides and halides in our tests, it missed measured formation enthalpies by 0.06 eV per atom and volumes by 1.6% on average. Its competing phases and elements may have used any of our builds. Put on one zero, their energies agreed within 0.13 meV per atom in nine of ten, but about one magnetic run in fifty ended in another state."}, "notes": ["A learned potential took the relaxation's first steps, and DFT finished it. No distortion of lower symmetry was looked for, except any that an order of spins or orbitals brings, so the crystal may be unstable against one.", "The values with spin–orbit coupling rest on a further run, with no atom moved. All the others leave it out. In our tests on six compounds, our DFT code and VASP differed by 0.01 eV per atom on average in the coupling's effect on the formation energy.", "The hull is built from a list of measured and predicted phases of these elements, in the same method. Most of those were relaxed by a learned potential and then loosely by DFT, which in a few left the potential's cell as it was.", "In our tests the cohesive energies of 22 transition metals missed by 0.4 eV per atom on average, and a compound carries its elements' errors in proportion.", "The states at the Fermi level are averaged over about 0.1 eV.", "Our list of phases has no other structure of this formula, so none was compared."], "values": {"formation_energy_eV_per_atom": -0.261, "energy_above_hull_meV_per_atom": 86, "cohesive_energy_eV_per_atom": 4.68, "band_gap_eV": 0.0, "states_at_fermi_level_per_eV_per_atom": 0.29, "unenhanced_sommerfeld_coefficient_mJ_per_K2_per_mol_of_atoms": 0.67, "density_g_per_cm3": 11.75, "volume_Å3_per_atom": 15.52, "magnetic_order": "none", "formation_energy_with_spin_orbit_eV_per_atom": -0.242, "band_gap_with_spin_orbit_eV": 0.0, "states_at_fermi_level_with_spin_orbit_per_eV_per_atom": 0.33, "dimensions_of_bonding": 3, "is_polar": false, "nearest_neighbours_Å": {"Mg–Ir": 2.72, "Ru–Sb": 2.72}, "neighbours": {"Mg": "4 Ir at 2.72 Å, 4 Ru at 2.72 Å and 6 Sb at 3.14 Å", "Ru": "4 Sb at 2.72 Å, 4 Mg at 2.72 Å and 6 Ir at 3.14 Å", "Ir": "4 Mg at 2.72 Å, 4 Sb at 2.72 Å and 6 Ru at 3.14 Å", "Sb": "4 Ru at 2.72 Å, 4 Ir at 2.72 Å and 6 Mg at 3.14 Å"}, "lowest_mixture_of_other_formulas": [{"formula": "MgIrSb", "space_group": "Fm-3m", "share_of_atoms": 0.75, "formation_energy_eV_per_atom": -0.463, "structure_is_from": "our own calculations"}, {"formula": "Ru", "share_of_atoms": 0.25}], "energy_above_that_mixture_meV_per_atom": 86}, "structure": {"cell": {"a": 6.285}, "sites": [["Mg", "4a", 0, 0, 0], ["Ru", "4c", 0.25, 0.25, 0.25], ["Ir", "4d", 0.75, 0.75, 0.75], ["Sb", "4b", 0.5, 0.5, 0.5]], "relaxed_in": "r²SCAN", "before_relaxation": {"source": "a calculated one from the Alexandria database", "space_group": "F-43m", "cell": {"a": 6.346}, "sites": [["Mg", "4a", 0, 0, 0], ["Ru", "4c", 0.25, 0.25, 0.25], ["Ir", "4d", 0.75, 0.75, 0.75], ["Sb", "4b", 0.5, 0.5, 0.5]]}}, "notes_on_the_results": {"notes": ["The formation energy is relative to hcp Mg, hcp Ru, fcc Ir and rhombohedral Sb.", "No lower state came from starting with parallel spins.", "It has no gap, as the valence and conduction bands overlap, by at least 0.26 eV.", "With spin–orbit coupling it has no gap, as the valence and conduction bands overlap by at least 0.23 eV. Without it there is none, as they overlap by at least 0.26 eV. The two overlaps come from different k-points, so a change in them needn't all be the coupling's."]}, "run_times": {"relaxation_and_ground_state": ["The learned potential PET-MAD, first guess at the structure, which DFT may not use (4 atoms): 13 s on 4 vCPUs (AMD EPYC).", "Our DFT code, r²SCAN single point, 4 runs (4 atoms): from 5 s (8×8×8 k-mesh, light settings) to 9 s (8×8×8 k-mesh, spin-polarised, light settings) on 4 vCPUs (AMD EPYC), summing to 28 s.", "Our DFT code, r²SCAN relaxation, 2 runs (4 atoms, 4 steps): 10 s (9×9×9 k-mesh) and 19 s (15×15×15 k-mesh) on 4 vCPUs (AMD EPYC).", "Our DFT code, r²SCAN single point with band energies, 3 runs (4 atoms, 9×9×9 k-mesh): from 5 s (bands at 15 k-points) to 11 s (bands at 378 k-points) on 4 vCPUs (AMD EPYC), summing to 25 s.", "Our DFT code, r²SCAN single point with density of states (4 atoms, 13×13×13 k-mesh): 12 s on 4 vCPUs (AMD EPYC).", "Our DFT code, r²SCAN+SOC single point with density of states (4 atoms, 13×13×13 k-mesh): 17 s on 16 vCPUs (AMD EPYC).", "Our DFT code, r²SCAN+SOC single point with band energies (4 atoms, 13×13×13 k-mesh, bands at 9 k-points): 23 s on 4 vCPUs (AMD EPYC).", "Together these used 13 vCPU-minutes."]}}